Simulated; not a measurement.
{"formula": "LuBi2O4Cl", "space_group": "P4/mmm", "property": "refractive index and optical absorption", "method": {"name": "r²SCAN by independent particles, moved to HSE06's gap, without excitons, local fields, phonons or spin–orbit coupling", "program": "dft", "known_error": "In our tests on 54 crystals with direct gaps over 1.2 eV, it missed the refractive index measured below the gap by 3% on average, while Abbe numbers were about a quarter too high, and absorption near the edge was often only half the measured."}, "notes": ["If p, d or f levels of Bi form a band edge, spin–orbit coupling mixes them, which can shrink the spread between polarisations.", "r²SCAN puts lutetium's filled 4f level too high, so it may form the valence top here or mix into it, where a real crystal's doesn't.", "The onsets share the error of HSE06's gap. In our tests on 56 compounds of Tl, Pb or Bi, HSE06 without spin–orbit coupling missed the measured gap by 0.5 eV on average, and was usually too wide.", "The remaining notes are on the crystal's structure and ground state.", "The gap in r²SCAN is typically 20 to 30% too narrow, by our tests.", "With spin–orbit coupling a gap in r²SCAN is usually too narrow, so it needn't be nearer the real one than the gap without."], "caution": "Some of these results are doubtful; see the notes after them.", "values": {"refractive_index_at_long_wavelengths": 2.23, "electronic_permittivity": 4.95, "refractive_index_at_589_nm": 2.31, "refractive_index_at_589_nm_by_polarisation": {"across c": 2.33, "along c": 2.27}, "birefringence_at_long_wavelengths": 0.069, "birefringence_at_589_nm": 0.06, "abbe_number": null, "onset_of_direct_absorption_at_1_per_μm_eV": 2.93, "onset_above_band_gap_eV": 0.44, "onset_of_direct_absorption_at_10_per_μm_eV": 4.65, "direct_absorption_at_589_nm_per_μm": 0, "efficiency_of_an_ideal_solar_cell_0.5_μm_thick_by_direct_absorption_percent": 4.6}, "structure": {"cell": {"a": 3.83, "c": 8.951}, "sites": [["Lu", "1a", 0, 0, 0], ["Bi", "2h", 0.5, 0.5, 0.2757], ["O", "4i", 0, 0.5, 0.1503], ["Cl", "1b", 0, 0, 0.5]], "relaxed_in": "r²SCAN", "starting_structure": "a measured one from the Crystallography Open Database"}, "ground_state": {"method": "r²SCAN", "program": "dft", "energy_above_hull_meV_per_atom": 0, "magnetic_order": "none"}, "notes_on_the_results": {"notes": ["Every transition is moved up by 0.67 eV, which makes the least direct gap 2.77 eV, as in HSE06. The band gap in HSE06 is 2.48 eV, and without phonons nothing is absorbed between the two.", "The transition across r²SCAN's least direct gap, at Γ, is allowed: its Kane energy 2|p|²/m is 1.04 eV, as a mean over polarisations (0.00 across c and 3.1 along c).", "Some polarisation reaches 1 per μm at 2.79 eV, and at 3.38 eV all of them do, a spread of 0.58 eV. By axis, it is first reached at 3.38 eV across c and 2.79 eV along c.", "Up to 10 eV, the mean ε₂, smoothed, has a peak of 9.6 at 7.4 eV.", "The mean index rises by 0.0679 from 656 to 486 nm, for an Abbe number of 19.2, which doesn't count, since with phonons the crystal would absorb some of that light across its indirect gap.", "Sunlight (AM1.5G) offers 6.4 mA/cm² above the band gap of 2.48 eV, of which a film 500 nm thick on a mirror, with no reflection at its front, absorbs 2.3 by direct transitions. With only the radiative loss of a perfect absorber with that gap, a film's efficiency would be 4.6%.", "Spin–orbit coupling, which is left out, narrows the least direct gap by 0.20 eV, and may move the onsets by as much."]}, "run_times": {"this_property": ["HSE06 single point with band energies (8 atoms, 72 k-points, bands at 3 k-points): 13 s on 16 vCPUs (AMD EPYC).", "r²SCAN single point with independent-particle optics, 2 runs (8 atoms, 128 k-points): 9 s (1 k-point for the optics, 18 empty bands) and 68 s (33 empty bands) on 4 vCPUs (AMD EPYC).", "Together these used 8.6 vCPU-minutes."]}}